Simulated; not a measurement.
{"title": "Later ligand exchange, on Si(100)-(2×1), with one OH and one H on each dimer, and every OH on the same side of the row: first ZrCp(NMe₂)₃ binds at O–H and loses NMe₂ as HNMe₂; and in this step the grafted group loses NMe₂ as HNMe₂ to another O–H", "sort": "later ligand exchange", "process": "Steps of this sort occur in a precursor's half-cycle of atomic layer deposition. These molecules and this surface are one of many combinations that were calculated for comparison, and need not be a working process.", "equation": "O–H* + O–Zr(C₅H₅)(NMe₂)₂* → (O)₂Zr(C₅H₅)(NMe₂)* + HNMe₂", "notation": "A star marks what is bound to the surface. The atoms before a grafted atom count the surface's hydrogens that its ligands have taken, and it may be bonded to more. Cp is cyclopentadienyl and NMe₂ is dimethylamido.", "surface": "Si(100)-(2×1), with one OH and one H on each dimer, and every OH on the same side of the row, carrying the product of O–H* + ZrCp(NMe₂)₃ → O–Zr(C₅H₅)(NMe₂)₂* + HNMe₂. Its Zr atom is bonded to one O of the face's own", "molecules": ["ZrCp(NMe₂)₃, (cyclopentadienyl)tris(dimethylamido)zirconium", "HNMe₂, dimethylamine"], "series": [{"series": "on several surfaces: first ZrCp(NMe₂)₃ binds at X–H and loses NMe₂ as HNMe₂; and in this step the grafted group loses NMe₂ as HNMe₂ to another X–H", "what_changes": "the surface", "here": "Si(100)-(2×1), with one OH and one H on each dimer, and every OH on the same side of the row"}, {"series": "on Si(100)-(2×1), with one OH and one H on each dimer, and every OH on the same side of the row: first a precursor of Zr binds at O–H and loses NMe₂ as HNMe₂; and in this step the grafted group loses NMe₂ as HNMe₂ to another O–H", "what_changes": "the rest of the precursor", "here": "ZrCp(NMe₂)₃"}, {"series": "on Si(100)-(2×1), with one OH and one H on each dimer, and every OH on the same side of the row: ZrCp(NMe₂)₃ loses one NMe₂ after another, the first as it arrives from the gas", "what_changes": "the number of ligands already lost", "here": 1}], "method": {"slab": "The slab was cut from the bulk crystal, with 7 atomic layers and an H-capped back. The lowest 2 layers and their H are held. The best arrangements from annealing with the learned potential PET-MAD-S were at most 0.01 eV lower in DFT. The cell has r²SCAN+rVV10's own lattice constants. For this record DFT relaxed all but the 32 held atoms of the slab's 112 (ZrSi₅₆C₉H₄₀N₂O₄), in a periodic cell of 10.87 by 10.87 Å at 90° (1.18 nm²) that is 27.5 Å high. Any DFT that went into making the slab beforehand, as for its lattice constants, was done in our DFT code, another plane-wave PAW code.", "dft": "Plane-wave PAW DFT in VASP 6.6.1, with a cutoff of 500 eV, a 2×2 mesh of k-points shifted from Γ by 0.5 and 0.5 of a step, Gaussian smearing of 0.01 eV and a dipole correction. Each gas is one molecule in a box, at the same cutoff. The PAW datasets are VASP's C_GW_new, H_GW, N_GW_new, O_GW_new, Si and Zr_sv_GW, whose projectors are applied in real space on slabs. Structures were converged on r²SCAN+rVV10's own forces, to 0.03 eV/Å unless a doubt says otherwise, by our optimiser, in which a learned potential only chooses the next point. Each energy is then a single point from a fresh start, with its total moment held at a whole number. Where a closed shell on a slab had orbitals that polarise easily, or a narrow gap, a start with opposed moments was tried too, and a triplet if that won, if the gap was narrow or, in r²SCAN+rVV10, if one atom had filled and empty levels close together. A molecule with a small gap was tried at other total moments. Other methods began from r²SCAN+rVV10's moments, and on a slab kept an open shell's total. The lowest state is given, and that search can miss a lower one. The values in HSE06-D3(BJ), rev-vdW-DF2 and RPBE are such single points on r²SCAN+rVV10's structures, and not those methods' own minima or saddles. RPBE has no dispersion term, so can put a state that dispersion binds, as it does a large adsorbed molecule, far too high. Short launches in RPBE start each run, seed its spins, and print the charges of r²SCAN+rVV10's orbitals, which they then hold still. Their energies and forces, of which VASP can warn, aren't used.", "search": "Paths were searched with the potential PET-MAD (PET-MAD-S 1.6, learned from r²SCAN without spin), with D3(BJ) added. From 4 choices of reacting atoms it relaxed 224 poses with the bonds half made, tried to climb from 32 of them to saddles, and drove the bonds from 20 other starts, and found 46 paths, repeats included. A second learned potential made 165 further searches for saddles. The path that is given began as the second potential's proposal. 9 of the lowest paths were then tried in DFT. The record gives one that runs downhill from the gas if there is one, and otherwise the lowest, preferring those without side reactions. Each saddle has a negative curvature in DFT, and was followed down on both sides. A lower path, or another reaction altogether, may exist.", "clusters": "A value “on a cluster” is the slab's in HSE06-D3(BJ), plus the named method's less HSE06-D3(BJ)'s on C8H20N2O2SiZr, which is cut from each structure around the reacting atoms, with H on its 5 cut bonds. A gas is its own cluster. Those runs are PySCF's, all-electron and scalar-relativistic (X2C), with density fitting and no counterpoise correction. The functionals are in x2c-TZVPPall with added diffuse functions, and the VV10 and rVV10 terms are evaluated on densities that were converged without them. Whatever the cluster leaves out, such as most of a molecule's binding by dispersion, stays the hybrid's. As a test of the cut, the change from r²SCAN+rVV10 to HSE06-D3(BJ) in the barrier differs by 0.00 eV between cluster and slab, or 1% of that value. In six other cases, ωB97M-V's values on a cluster lay a mean 0.07 eV (6%) from its values on the whole slab in our DFT code, mostly binding more, and 0.19 eV (25%) for one adsorption.", "zero_point_terms": "They are harmonic, from the vibrations of 13 atoms at and around the reacting bonds, with all the others held. Each is for r²SCAN+rVV10's own states, and needn't suit a method whose value is between others. DFT's are from central differences of 0.03 Å, which soften the turning of an X–H, so that a free H₂'s or HF's reads up to about 200i cm⁻¹. "}, "known_errors": ["This sort of step missed our check against measurements. Against 4 measured apparent activation energies, of silanes with silica's OH and of water with Al–CH₃, with zero-point terms added, r²SCAN+rVV10 was off by 0.27 eV on average (31% of their mean size), and too low in 2. On the same structures the error was 0.26 eV (30%) in HSE06-D3(BJ), 0.28 eV (33%) in rev-vdW-DF2, 0.48 eV (56%) in RPBE. Of 5 differences over 0.3 eV between those cases, r²SCAN+rVV10 had the right sign in 3, and was off by 0.45 eV (55%) on average. One reference was measured in supercritical CO₂, and one is our slope through two measured rates. No barrier of a metal precursor, or on a nitride, was checked. As a rough test of energies, one molecule's ligand exchanges in r²SCAN+rVV10 released this share of a whole cycle's measured heat, which includes the film's condensation: 72% for Al₂O₃. These checks, and any counts of repeated searches, are from calculations in our DFT code, another code. On our DFT code's structures for 81 cases, VASP's barriers and energies differed from that code's by a mean 0.016 eV in r²SCAN+rVV10 (1.4% of their mean size), by 0.009 eV or less in HSE06-D3(BJ) and RPBE (under 1%), and by 0.031 eV in rev-vdW-DF2 (3%). In the 38 quickest of 64 cases that were repeated whole, r²SCAN+rVV10's values differed by a median 0.013 eV (1%). But three of those searches ended with another path or site, and had values up to fourfold, or 1.5 eV, apart.", "In 97 random steps of this kind, searched with one potential, a second search with twice the tries found a path more than 0.1 eV lower, or one with no barrier, in 16, where barriers averaged 0.9 eV. Three slower ones hadn't ended, and neither search can find a mechanism that wasn't among its routes.", "In our DFT code, a finer k-mesh moved barriers and reaction energies by under 0.01 eV on average (under 1%), and by 0.17 eV at most.", "Energies are electronic ones, extrapolated to no smearing, with no zero-point, thermal or entropy terms and no spin–orbit coupling. They hold for this slab and coverage, and the slab's size wasn't varied for this case."], "doubts": ["Some of these results are doubtful; see the notes after them."], "reacting_bonds": {"site_and_mechanism": "at an OH bonded to one Si, with that group's own hydrogen", "bonds_to_form": ["H82–N105", "Zr84–O81"], "bonds_to_break": ["O81–H82"], "bonds_free_to_break_or_stay": ["Zr84–N105"]}, "outcome": "One saddle was found on the path. The path's largest rise is from the path's end to the products apart.", "values": [{"quantity": "barrier", "definition": "The energy of the saddle less that of the surface before the step.", "eV": {"r²SCAN+rVV10": 0.31, "HSE06-D3(BJ)": 0.33, "rev-vdW-DF2": 0.29, "RPBE": 0.32, "ωB97M-V on a cluster": 0.33}, "agreement": "The slab's 3 methods with dispersion span 0.04 eV, or 13% of r²SCAN+rVV10's value.", "zero_point_term_to_add_eV": {"r²SCAN+rVV10": 0.04}}, {"quantity": "reverse barrier", "definition": "The energy of the saddle less that of the path's end.", "eV": {"r²SCAN+rVV10": 0.91, "HSE06-D3(BJ)": 0.85, "rev-vdW-DF2": 0.81, "RPBE": 0.63, "ωB97M-V on a cluster": 1.0}, "agreement": "The slab's 3 methods with dispersion span 0.10 eV, or 11% of r²SCAN+rVV10's value.", "zero_point_term_to_add_eV": {"r²SCAN+rVV10": -0.05}}, {"quantity": "largest rise", "definition": "Each method's own largest rise from one state to a later one, between the reactants and the products, among the states that it calculated. In r²SCAN+rVV10 it's from the path's end to the products apart.", "eV": {"r²SCAN+rVV10": 0.63, "HSE06-D3(BJ)": 0.53, "rev-vdW-DF2": 0.56, "RPBE": 0.32, "ωB97M-V on a cluster": 0.62}, "agreement": "The slab's 3 methods with dispersion span 0.10 eV, or 16% of r²SCAN+rVV10's value.", "zero_point_term_to_add_eV": {"r²SCAN+rVV10": -0.08}}, {"quantity": "reaction energy", "definition": "The energy of the products apart less that of the surface before the step. It's negative where the step releases energy. The surface after was relaxed from this path's end, and may not be in its lowest form.", "eV": {"r²SCAN+rVV10": 0.02, "HSE06-D3(BJ)": 0.01, "rev-vdW-DF2": 0.04, "RPBE": -0.57, "ωB97M-V on a cluster": -0.05}, "agreement": "The slab's 3 methods with dispersion agree on the sign, and span 0.03 eV.", "zero_point_term_to_add_eV": {"r²SCAN+rVV10": 0.01}}, {"quantity": "reaction energy before anything leaves", "definition": "The energy of the path's end less that of the surface before the step.", "eV": {"r²SCAN+rVV10": -0.61, "HSE06-D3(BJ)": -0.52, "rev-vdW-DF2": -0.52, "RPBE": -0.31, "ωB97M-V on a cluster": -0.67}, "agreement": "The slab's 3 methods with dispersion agree on the sign, and span 0.09 eV, or 15% of r²SCAN+rVV10's value. RPBE, without dispersion, has the same sign as r²SCAN+rVV10.", "zero_point_term_to_add_eV": {"r²SCAN+rVV10": 0.09}}, {"quantity": "desorption energy of what leaves", "definition": "The energy of the products apart less that of the path's end. It includes the surface's relaxation afterwards, and no barrier to it was searched for.", "eV": {"r²SCAN+rVV10": 0.63, "HSE06-D3(BJ)": 0.53, "rev-vdW-DF2": 0.56, "RPBE": -0.26, "ωB97M-V on a cluster": 0.62}, "agreement": "The slab's 3 methods with dispersion agree on the sign, and span 0.10 eV, or 16% of r²SCAN+rVV10's value. RPBE, without dispersion, has the opposite sign to r²SCAN+rVV10.", "zero_point_term_to_add_eV": {"r²SCAN+rVV10": -0.08}}], "notes": ["A separate search over sites and conformers found no product of this equation alone that lies more than 0.05 eV below this path's.", "No rate is given, since the barrier or the vibrations that were calculated don't support one.", "HSE06-D3(BJ)'s exact exchange is on VASP's coarser grid (PRECFOCK = Fast). "], "states": {"about": "All of these are r²SCAN+rVV10's, unless a key names another method. An atom's number is its place in the cell, and a bonded neighbour is any atom within about 1.3 times the sum of the covalent radii, which at a saddle can be a mere contact. Energies count from the surface before the step, with any arriving gas far away. An imaginary wavenumber is from DFT's curvature along a direction that the optimiser's model gave, so its size is roughly a lower limit. A slab's gap and edges are those of the whole thin slab at its k-points, surface states and underside included, so they aren't the material's own. Those points omit Γ, so they can overstate even the slab's gap, and serve only to compare states. Where a molecule has no bound empty level, its LUMO is a state of its box. The dipole is the whole cell's, and is positive where its positive end is on top. Bader's charges are left out where their basins were doubtful, and on a slab with covalent bonds between like atoms, where their signs can mislead. Hirshfeld's are on another scale, and are usually several times smaller. ", "in_order": [{"state": "the surface before the step", "is": "a minimum", "energy_eV": 0.0, "lengths_Å": {"H82–N105": 1.76, "Zr84–O81": 4.01, "O81–H82": 1.01, "Zr84–N105": 2.12}, "bonded_neighbours_Å": {"O81": "H82 1.01, Si55 1.65", "H82": "O81 1.01", "Zr84": "O83 1.98, N96 2.03, N105 2.12, C86 2.50, C85 2.52, C87 2.53, C89 2.54, C88 2.55, C95 2.80", "N105": "C104 1.46, C106 1.46, Zr84 2.12"}, "hirshfeld_charges_e": {"O81": -0.31, "H82": 0.09, "N105": -0.23}, "gap_eV": {"r²SCAN+rVV10": 1.53, "HSE06-D3(BJ)": 1.98}, "band_edges_from_the_vacuum_eV": {"r²SCAN+rVV10": {"highest_filled": -4.41, "lowest_empty": -2.88}, "HSE06-D3(BJ)": {"highest_filled": -4.7, "lowest_empty": -2.72}}, "dipole_e_Å": 0.55}, {"state": "the path's start", "is": "a minimum", "energy_eV": 0.0, "lengths_Å": {"H82–N105": 1.76, "Zr84–O81": 4.01, "O81–H82": 1.01, "Zr84–N105": 2.12}}, {"state": "the saddle", "is": "a saddle", "energy_eV": 0.31, "lengths_Å": {"H82–N105": 1.08, "Zr84–O81": 3.04, "O81–H82": 1.5, "Zr84–N105": 2.31}, "angles_deg": {"O81–H82–N105": 159, "Zr84–N105–H82": 90, "H82–O81–Zr84": 57, "N105–Zr84–O81": 55}, "bonded_neighbours_Å": {"O81": "Si55 1.61", "H82": "N105 1.08", "Zr84": "O83 1.95, N96 2.03, N105 2.31, C89 2.50, C85 2.51, C86 2.52, C88 2.55, C87 2.56, C95 2.83", "N105": "H82 1.08, C106 1.47, C104 1.47, Zr84 2.31"}, "hirshfeld_charges_e": {"O81": -0.4, "H82": 0.06, "N105": -0.15}, "gap_eV": {"r²SCAN+rVV10": 1.47, "HSE06-D3(BJ)": 1.92}, "dipole_e_Å": 1.03}, {"state": "the path's end", "is": "a minimum", "energy_eV": -0.61, "lengths_Å": {"H82–N105": 1.02, "Zr84–O81": 2.05, "O81–H82": 2.48, "Zr84–N105": 2.6}, "bonded_neighbours_Å": {"O81": "Si55 1.64, Zr84 2.05", "H82": "N105 1.02", "Zr84": "O83 2.04, O81 2.05, N96 2.05, N105 2.60, C86 2.52, C87 2.55, C85 2.56, C88 2.58, C89 2.59, C95 2.81", "N105": "H82 1.02, C106 1.47, C104 1.47, Zr84 2.60"}, "hirshfeld_charges_e": {"O81": -0.4, "H82": 0.11, "N105": -0.13}, "gap_eV": {"r²SCAN+rVV10": 1.51, "HSE06-D3(BJ)": 1.95}, "dipole_e_Å": 0.78}, {"state": "the surface after the step", "is": "a minimum", "lengths_Å": {"Zr84–O81": 2.01}, "bonded_neighbours_Å": {"O81": "Si55 1.65, Zr84 2.01", "Zr84": "O83 2.00, O81 2.01, N96 2.03, C86 2.51, C85 2.53, C87 2.53, C88 2.55, C89 2.55, C95 2.80"}, "hirshfeld_charges_e": {"O81": -0.41}, "gap_eV": {"r²SCAN+rVV10": 1.53, "HSE06-D3(BJ)": 1.97}, "band_edges_from_the_vacuum_eV": {"r²SCAN+rVV10": {"highest_filled": -4.46, "lowest_empty": -2.93}, "HSE06-D3(BJ)": {"highest_filled": -4.73, "lowest_empty": -2.77}}, "dipole_e_Å": 0.51}, {"state": "the leaving gas", "is": "a molecule of C₂H₇N", "lengths_Å": {"H82–N105": 1.01}, "bonded_neighbours_Å": {"H82": "N105 1.01", "N105": "H82 1.01, C106 1.45, C104 1.45"}, "hirshfeld_charges_e": {"H82": 0.1, "N105": -0.17}, "homo_lumo_gap_eV": {"r²SCAN+rVV10": 5.13, "HSE06-D3(BJ)": 5.61}}]}, "structures": {"about": "Positions in Å of the reacting groups and the atoms that hold them, with the vacuum along +z. The slab is periodic in its plane, so two bonded atoms may be printed a cell apart. The minima and saddles are r²SCAN+rVV10's.", "the path's start": "Si55 8.65 10.34 14.99; O81 8.12 10.64 16.52; H82 8.75 10.99 17.22; Zr84 10.37 13.36 18.40; C104 10.73 10.32 18.47; N105 9.72 11.36 18.64; C106 8.77 10.98 19.68; H107 10.27 9.37 18.16; H108 11.30 10.13 19.40; H109 11.45 10.60 17.69; H110 8.24 10.05 19.40; H111 9.27 10.79 20.64; H112 8.03 11.76 19.82", "the saddle": "Si55 8.73 10.42 15.09; O81 8.54 10.93 16.60; H82 9.15 10.56 17.92; Zr84 10.21 12.85 18.26; C104 10.81 9.68 18.78; N105 9.73 10.67 18.83; C106 8.84 10.45 19.98; H107 10.41 8.67 18.67; H108 11.42 9.72 19.69; H109 11.46 9.88 17.92; H110 8.48 9.41 20.00; H111 9.37 10.65 20.92; H112 7.99 11.12 19.91", "the path's end": "Si55 8.77 10.42 14.97; O81 8.68 10.98 16.50; H82 6.99 11.29 18.30; Zr84 9.65 12.08 17.94; C104 7.49 9.39 18.73; N105 7.62 10.83 18.96; C106 7.19 11.17 20.32; H107 6.46 9.03 18.92; H108 8.15 8.85 19.41; H109 7.80 9.16 17.70; H110 6.17 10.84 20.53; H111 7.87 10.69 21.03; H112 7.26 12.25 20.45"}, "notes_on_the_results": {"doubts": ["The step draws O83 and O81, which are to hold Zr84, from 3.9 to 3.1 Å apart. Its energies include any strain of that, and may be far lower at a closer pair."]}, "run_times": ["search for the lowest product with the learned potential PET-MAD and D3(BJ), 2 runs (112 to 122 atoms): 377 to 768 s each on 16 vCPUs (AMD EPYC).", "first guesses at the step's saddles with the learned potential PET-MAD and D3(BJ), 2 runs (112 to 122 atoms): 529 to 743 s each on 16 vCPUs (AMD EPYC).", "relaxations with a learned potential, and not DFT, 2 runs (102 to 112 atoms): 14 to 77 s each on one shared H100.", "checks of the proposed structures with the learned potential PET-MAD and D3(BJ), 3 runs (112 to 122 atoms): 92 to 221 s each on 8 vCPUs (AMD EPYC, Intel Xeon).", "search for the step's paths with the learned potential PET-MAD and D3(BJ) (112 atoms): 2,779 s on 16 vCPUs (AMD EPYC).", "searches for saddles and their ends with a learned potential, and not DFT, 3 runs (112 atoms): 30 to 109 s each on one shared H100.", "single points of a molecule or a capped cluster in HSE06-D3(BJ), ωB97M-V, r²SCAN+rVV10, in a triple-zeta basis, in PySCF, 4 runs (24 to 34 atoms): 180 to 1,298 s each on 16 vCPUs (AMD EPYC, Intel Xeon).", "single points of a molecule or a capped cluster in HSE06-D3(BJ), ωB97M-V, r²SCAN+rVV10, in a triple-zeta basis, in PySCF (10 atoms): 35 s on 8 vCPUs (AMD EPYC)."]}